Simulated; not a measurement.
{"formula": "Hf", "space_group": "P6_3/mmc", "property": "relaxed structure and ground state", "method": {"name": "PBE+D3", "program": "dft", "in_general": "The crystal is relaxed with density functional theory in a plane-wave PAW code, using PBE+D3, with spin. That is PBE, a GGA functional, with the D3(BJ) correction for dispersion forces. DFT starts from a learned potential's guess (PET-MAD or PET-OMat) where that lies near the starting structure, and from the starting structure too where the guess goes far. A few collinear magnetic orders are tried wherever a moment survives, and the relaxation keeps the starting symmetry unless such an order lowers it. All this is at 0 K, for perfectly ordered crystals, without zero-point energy, spin–orbit coupling or a Hubbard U."}, "values": {"volume_Å3_per_atom": 21.84, "density_g_per_cm3": 13.57, "formation_energy_eV_per_atom": 0.0, "band_gap_eV": 0.0, "magnetic_order": "none"}, "structure": {"cell": {"a": 3.17, "c": 5.018}, "sites": [["Hf", "2c", "1/3", "2/3", 0.25]], "relaxed_in": "PBE+D3", "starting_structure": "a measured one from the Crystallography Open Database", "before_relaxation": {"space_group": "P6_3/mmc", "cell": {"a": 3.196, "c": 5.051}, "sites": [["Hf", "2c", "1/3", "2/3", 0.25]]}}, "measured": ["Measured at an unlisted temperature: a = 3.196 Å and c = 5.051 Å (Russell, Journal of Applied Physics 24, 232, 1953; COD 1539076). The relaxed volume is 2.3% smaller."], "notes_on_the_results": {"notes": ["Relaxed Hf: space group P6_3/mmc, 2 atoms in the primitive cell, 21.84 Å³ per atom, 13.57 g/cm³", "Neighbours: Hf has 12 Hf (6 at 3.11 and 6 at 3.17 Å) [anticuboctahedron].", "Formation energy: 0.000 eV per atom, from hcp Hf (space group P6_3/mmc).", "Magnetism: no moments. No lower state came from starting with parallel spins.", "Band gap (PBE+D3): none, so it is a metal. The density of states at the Fermi level, averaged over about 0.1 eV, is 0.71 per eV per atom."]}, "run_times": {"this_calculation": ["PBE+D3 single point, 3 runs (2 atoms): from 2 s (245 k-points, spin-polarised) to 5 s (1,521 k-points, spin-polarised, light settings) on 4 vCPUs (AMD EPYC), summing to 9 s.", "PBE+D3 relaxation, 2 runs (2 atoms): 9 s (2,560 k-points, 5 steps) and 12 s (5,733 k-points, 4 steps) on 4 vCPUs (AMD EPYC).", "PBE+D3 single point with band energies (2 atoms, 1,152 k-points, bands at 356 k-points): 3 s on 4 vCPUs (AMD EPYC).", "s-dftd3, D3 dispersion energies at several volumes (2 atoms): 2 s on 4 vCPUs (AMD EPYC).", "Together these used 2.3 vCPU-minutes."]}}